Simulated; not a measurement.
{"formula": "Cd2TeSe", "space_group": "P-4m2", "property": "Bader charges", "method": {"name": "r²SCAN+rVV10, with Bader's analysis of the density", "program": "our DFT code", "known_error": "In our tests on over 100 crystals, our DFT code's and VASP's mean charges of an element differed by 0.01 e in the median, and by about 0.3 e at most, in perchlorates, where our DFT code's match a calculation with all the electrons."}, "notes": ["A Bader charge is not an oxidation state: in a salt it's usually smaller, and in an alloy it also counts how the atoms share the space.", "Our own script averages the atoms' charges, and gives any maximum of the density on a bond between two like atoms of a non-metal or metalloid to those atoms.", "The values leave out spin–orbit coupling.", "The remaining notes are on the crystal's structure and ground state.", "Without spin–orbit coupling, a narrow gap in r²SCAN+rVV10 of a compound of Sb, Te, Hg or Tl can be too wide as well as too narrow.", "With spin–orbit coupling a gap in r²SCAN+rVV10 is usually too narrow, so it needn't be nearer the real one than the gap without."], "values": {"mean_charges_e": {"Cd": 0.71, "Te": -0.61, "Se": -0.81}, "mean_basin_volumes_Å3": {"Cd": 23.4, "Te": 43.4, "Se": 35.5}}, "structure": {"cell": {"a": 4.469, "c": 6.289}, "sites": [["Cd", "2g", 0, 0.5, 0.2681], ["Te", "1a", 0, 0, 0], ["Se", "1c", 0.5, 0.5, 0.5]], "relaxed_in": "r²SCAN+rVV10", "starting_structure": "a calculated one from the Materials Project"}, "ground_state": {"method": "r²SCAN+rVV10", "program": "our DFT code", "energy_above_hull_meV_per_atom": 15, "magnetic_order": "none"}, "run_times": {"this_property": ["Our DFT code, r²SCAN+rVV10 single point with Bader charges (4 atoms, 294 k-points): 9 s on 4 vCPUs (AMD EPYC)."]}}